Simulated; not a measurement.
{"formula": "GaAlN2", "space_group": "I-42d", "property": "point defect", "of": {"defect": "Al vacancy"}, "method": {"name": "HSE06 supercell at one k-point, with the atoms held where r²SCAN left them after a search in PBEsol, and corrected for its size", "program": "VASP 6.6.1, with our DFT code for the band gap and the permittivities, and pydefect 0.10.1 for the correction", "known_error": "This sort of defect wasn't checked systematically, but donors' levels deeper than 0.1 eV were 0.3 eV from measured ones on average, and anion vacancies' 0.5 eV; it binds localised holes less deeply than our study in r²SCAN, by up to 2 eV in the widest gaps."}, "notes": ["At a charge of −1 or above, the vacancy's holes can bond the anions around it in many ways. So further starting structures brought those anions together, or moved one towards the empty site. The most promising new structures, if any, were also relaxed in r²SCAN, and count where it finds them clearly lower. A still lower one isn't ruled out.", "The remaining notes are on the crystal's structure and ground state.", "The gap in r²SCAN is typically 20 to 30% too narrow, by our tests."], "caution": "Some of these results are doubtful; see the notes after them.", "structure": {"cell": {"a": 4.432, "c": 8.871}, "sites": [["Ga", "4a", 0, 0, 0], ["Al", "4b", 0, 0, 0.5], ["N", "8d", 0.2626, 0.25, 0.125]], "relaxed_in": "r²SCAN", "starting_structure": "a calculated one from the Alexandria database"}, "values": {"host_band_gap_eV": 4.23, "stable_charges": null, "transition_levels": [{"charges": "+3/+2", "above_valence_band_eV": null, "below_conduction_band_eV": null}, {"charges": "+2/-2", "above_valence_band_eV": null, "below_conduction_band_eV": null}, {"charges": "-2/-3", "above_valence_band_eV": 2.97, "below_conduction_band_eV": 1.26}]}, "ground_state": {"method": "r²SCAN", "program": "our DFT code", "energy_above_hull_meV_per_atom": 14, "magnetic_order": "none"}, "notes_on_the_results": {"notes": ["Charges from +3 to −3 were calculated, in a supercell of 80 atoms whose images lie 9.9 Å apart. There, at one mean-value k-point, away from Γ, VASP relaxed 43 defect structures with PBEsol, and then, with r²SCAN, the best at each charge that the defect held. A relaxation stops, often at its first step in the second functional, once it is predicted to gain under 4 meV more in the first or 8 meV in the second, and that gain is counted. One that runs out of steps may have up to 50 meV left. The size correction (after Kumagai and Oba) uses a static permittivity of 8.9.", "VASP then ran HSE06 on five of the defect's structures and on the perfect cell, with the atoms held. Those are the states that were stable in r²SCAN or might become so, and the hybrid hasn't tested any other charge. The valence-band top is the perfect cell's highest level, moved by r²SCAN's step from its k-point to the true top, and the gap of 4.2 eV is HSE06's by our DFT code.", "As the Fermi level rises through the gap, the defect's charge seems to go from +3 to +2, then −2, then −3. (+3/+2) isn't settled, and came out 1.18 eV above the valence-band top and 3.05 eV below the conduction-band bottom. (+2/−2) isn't settled: at a charge of +1, a further electron may well be held like the one before it, but this method can't show by how much. The charge of +2 may not be stable at all, since the state at a charge of −1 may lie lower. The charge of −2 may not be stable at all, since the state at a charge of +1 may lie lower. (−2/−3) lies 2.97 eV above the valence-band top and 1.26 eV below the conduction-band bottom.", "Counting from the valence-band top, the study from r²SCAN's energies, in the same gap, has (+3/+2) at 1.13 eV; (+2/−2) unsettled at 1.53 eV; (−2/−3) at 3.22 eV. That study's energy at a charge of −2 isn't plain r²SCAN's, whose self-interaction tends to spread a carrier. The trapped hole's energy is taken from its orbital, as calculated in the same structure without that carrier. Not all of that study's levels are settled.", "At a charge of −3, its 4 nearest N (at first 1.89 Å away) move about 0.2 Å outwards. At a charge of −2, with one unpaired electron and 72% of the atoms' spin on one N, its 4 nearest N (at first 1.89 Å away) move about 0.2 Å outwards. At a charge of +2, with one unpaired electron and 53% of the atoms' spin on one N, one N atom nearby moves 2.3 Å, into the empty site, and then has 3 N at 1.46 Å. At a charge of +3, one N atom nearby moves 2.0 Å, into the empty site, and then has 3 N at 1.53 to 1.55 Å.", "With self-interaction taken out, the study in r²SCAN traps a hole 3.22 eV from the valence-band top, at a charge of −2. Methods can differ by half an eV or more on such a carrier, even on one structure.", "These further numbers aren't settled. By HSE06's own states, at +3, +2, −2 and −3, (+2/−2) lies 1.61 eV above the valence-band top.", "At a charge of +2 and +3 it has in effect become N on Al's site beside a vacancy of N. No barrier to that change was calculated, so a plain vacancy may persist, with other levels. Only the nearest neighbours are listed, so longer bonds may be left out.", "HSE06 often makes so wide a gap too narrow, by a few tenths of an eV or, in the widest, by over 2 eV, so levels may lie further from one edge or both than is given, and one just inside the true gap may be missed.", "The remaining notes are on the crystal's structure and ground state.", "Another structure of this formula, one from the Materials Project in space group P3m1, lies 6 meV per atom below the crystal."]}, "run_times": {"this_property": ["Our DFT code, r²SCAN single point (8 atoms, 5×5×5 k-mesh): 5 s on 4 vCPUs (AMD EPYC).", "Our DFT code, HSE06 single point with band energies (8 atoms, 75 k-points, bands at 1 k-point): 14 s on 16 vCPUs (AMD EPYC).", "Our DFT code, r²SCAN single point with band energies (8 atoms, 245 k-points, bands at 4 k-points): 5 s on 4 vCPUs (AMD EPYC).", "Our DFT code, r²SCAN DFPT Γ-point phonons, permittivity and Born charges with their ground state (8 atoms, 5×5×5 k-mesh, further k-points of its own for the field's response): 22 s on 4 vCPUs (AMD EPYC).", "pydefect, finite-size charge corrections, 59 runs: 2 to 3 s each on 4 vCPUs, summing to 2.3 min.", "Its runs, timed or not, include those on the perfect crystal, and the semilocal search for the defect's structures."]}}